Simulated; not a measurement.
{"formula": "ZnMo2O7", "space_group": "P2_1", "property": "large polarons", "method": {"name": "r²SCAN, by Fröhlich's model and Feynman's solution of it, from the band masses, the Born charges and the vibrations at Γ", "program": "dft", "known_error": "In our tests on six simple semiconductors and halides, the electrons' coupling lay within 20% of the value that follows from measurements in five (listed by Devreese, arXiv:cond-mat/0004497) and was half of it in CuCl (whose measured phonon we took from memory), and holes, edges of d or f bands and compounds of Pb, Bi or Po weren't tested."}, "notes": ["Masses are in electron masses, at the polar phonons' energy from each band edge, and α is the Fröhlich coupling. The model leaves out short-range forces, which can trap a carrier whatever its α.", "Here k is in the reciprocal vectors of the cell that is given.", "The remaining notes are on the crystal's structure and ground state.", "In a wide-gap oxide of Ti, V, Nb, Ta, Mo or W, the gap in r²SCAN is typically 0 to 15% below the measured edge of absorption, by our tests."], "caution": "Some of these results are doubtful; see the notes after them.", "values": {"electron_frohlich_coupling": 11.2, "electron_polaron_binding_meV": null, "electron_polaron_mass_m_e": null, "hole_frohlich_coupling": 7.71, "hole_polaron_binding_meV": null, "hole_polaron_mass_m_e": null, "mean_longitudinal_polar_phonon_meV": 47}, "structure": {"cell": {"a": 5.303, "b": 8.843, "c": 7.757, "beta": 84.76}, "sites": [["Zn", "2a", 0.148, 0, 0.3988], ["Mo", "2a", 0.3249, 0.4749, 0.8893], ["Mo", "2a", 0.3853, 0.6155, 0.3385], ["O", "2a", 0.0248, 0.5058, 0.8195], ["O", "2a", 0.1965, 0.4894, 0.4658], ["O", "2a", 0.2543, 0.7882, 0.409], ["O", "2a", 0.3099, 0.0889, 0.5983], ["O", "2a", 0.4023, 0.2853, 0.8654], ["O", "2a", 0.3266, 0.5333, 0.1191], ["O", "2a", 0.4558, 0.0772, 0.244]], "relaxed_in": "r²SCAN", "starting_structure": "a calculated one from the Alexandria database"}, "ground_state": {"method": "r²SCAN", "program": "dft", "energy_above_hull_meV_per_atom": 52, "magnetic_order": "none"}, "notes_on_the_results": {"notes": ["ε∞ is 3.13 and ε₀ is 7.11, and 1/ε∞ − 1/ε₀, as a mean over directions, is 0.179. The longitudinal polar modes that screen most lie between 11 and 119 meV. One mean stands for them only roughly.", "Electrons, at the zone-boundary point k = (0.5, 0, 0): the conductivity mass is 11, and α uses ⟨√m⟩² = 12. Summed over the polar modes, α is 11.16, and with a mean phonon of 49 meV the length √(ħ/2mω) is 2.6 Å. The polaron is bound by 782 meV, and its mass is 2700. With the band's anisotropy, the coupling adds to the polaron's mass, to first order, as α = 12.86 would in a round band. By direction and band, the masses run from about 7.1 to 38 or more, so one mass stands for them only roughly. The polaron's binding and mass count as no value, since so strongly coupled a carrier may well trap itself and hop, which a large polaron's model doesn't describe. Many carriers would lie further from the edge than the band was followed, so the conductivity mass and the polaron's mass are rough. Another valley at the zone-boundary point k = (0, 0, 0.5), 0.08 eV further from the gap, is left out.", "Holes, at the zone-boundary point k = (0.5, 0, 0): the conductivity mass is 4.6, and α uses ⟨√m⟩² = 5.2. Summed over the polar modes, α is 7.71, and with a mean phonon of 48 meV the length √(ħ/2mω) is 3.9 Å. The polaron is bound by 439 meV, and its mass is 200. With the band's anisotropy, the coupling adds to the polaron's mass, to first order, as α = 10.41 would in a round band. By direction and band, the masses run from about 1.7 to 17 or more, so one mass stands for them only roughly. The polaron's binding and mass count as no value, since so strongly coupled a carrier may well trap itself and hop, which a large polaron's model doesn't describe. Many carriers would lie further from the edge than the band was followed, so the conductivity mass and the polaron's mass are rough. Another valley at a point near k = (0, 0, 0.5), 0.15 eV further from the gap, is left out.", "Each band within 0.12 eV of an edge is calculated out to 0.4 Å⁻¹ from it, and interpolated smoothly between the calculated directions. The conductivity mass is from the carriers' mean squared speed in those bands, by Boltzmann's weights. Their kT is set to two fifths of the phonons' energy, so that a parabolic band's current would be carried at that energy.", "For the coupling and the range of masses, a band is taken as a parabola in each direction, which understates α and the polaron's mass where it flattens further out. Where it doesn't reach the phonons' energy, the parabola is fitted where it comes nearest to that, and is rough. In the coupling, a split-off band counts by its Boltzmann factor at 300 K, or is left out if it's over 0.04 eV away and flat in some direction. A polaron's mass is the conductivity mass times the factor that Feynman's whole solution gives for the ellipsoid that best fits its band.", "The lowest vibration at Γ, at 21 cm⁻¹, is too near zero to tell whether the crystal would distort.", "The remaining notes are on the crystal's structure and ground state.", "The crystal's relaxation moved far from the starting structure."]}, "run_times": {"this_property": ["r²SCAN DFPT Γ-point phonons, permittivity and Born charges with their ground state (20 atoms, 36 k-points, further k-points of its own for the field's response): 78 s on 16 vCPUs (AMD EPYC).", "r²SCAN single point with band energies (20 atoms, 36 k-points, bands at 105 k-points): 25 s on 16 vCPUs (AMD EPYC).", "r²SCAN single point with band energies, 7 runs (20 atoms, 36 k-points): from 17 s (bands at 9 k-points) to 45 s (bands at 14 k-points) on 4 vCPUs, summing to 3.8 min.", "Together these used 43 vCPU-minutes."]}}